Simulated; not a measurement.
{"formula": "Cs5Nb2S4Cl9", "space_group": "Immm", "property": "point defect", "of": {"defect": "interstitial H"}, "method": {"name": "HSE06 supercell at one k-point, with the atoms held where r²SCAN+rVV10 left them after a search in PBEsol, and corrected for its size", "program": "VASP 6.6.1, with our DFT code for the band gap and the permittivities, and pydefect 0.10.1 for the correction", "known_error": "Hydrogen's levels were 0.09 eV from measured ones on average in eight semiconductors; it binds localised holes less deeply than our study in r²SCAN, by up to 2 eV in the widest gaps."}, "notes": ["Charges from +1 to −1 were calculated, in a supercell of 60 atoms whose images lie 10.3 Å apart. There, at one mean-value k-point, away from Γ, VASP relaxed 16 defect structures with PBEsol, and then, with r²SCAN+rVV10, the best at each charge that the defect held. A relaxation stops, often at its first step in the second functional, once it is predicted to gain under 4 meV more in the first or 8 meV in the second, and that gain is counted. One that runs out of steps may have up to 50 meV left. The size correction (after Kumagai and Oba) uses a static permittivity of 5.6 to 6.2 by axis.", "Only its likeliest places were calculated, so a lower one may have been missed. Only the nearest neighbours are listed, so longer bonds may be left out.", "The remaining notes are on the crystal's structure and ground state.", "The gap in r²SCAN+rVV10 is typically 20 to 30% too narrow, by our tests."], "caution": "Some of these results are doubtful; see the notes after them.", "values": {"host_band_gap_eV": 2.69, "stable_charges": [1, -1], "further_charges_may_be_stable": true, "transition_levels": [{"charges": "+1/-1", "above_valence_band_eV": 1.16, "below_conduction_band_eV": 1.52}]}, "structure": {"cell": {"a": 7.167, "b": 10.336, "c": 16.25}, "sites": [["Cs", "2a", 0, 0, 0], ["Cs", "8l", 0, 0.2798, 0.3369], ["Nb", "4j", 0.5, 0, 0.4106], ["S", "8n", 0.2475, 0.4029, 0], ["Cl", "2b", 0, 0.5, 0.5], ["Cl", "8l", 0, 0.254, 0.1295], ["Cl", "8m", 0.2596, 0, 0.2962]], "relaxed_in": "r²SCAN+rVV10", "starting_structure": "a calculated one from the Materials Project"}, "ground_state": {"method": "r²SCAN+rVV10", "program": "our DFT code", "energy_above_hull_meV_per_atom": 0, "magnetic_order": "none"}, "notes_on_the_results": {"notes": ["VASP then ran HSE06 on four of the defect's structures and on the perfect cell, with the atoms held. Those are the states that were stable in r²SCAN or might become so, and the hybrid hasn't tested any other charge. The valence-band top is the perfect cell's highest level, moved by r²SCAN's step from its k-point to the true top, and the gap of 2.7 eV is HSE06's by our DFT code.", "As the Fermi level rises through the gap, the defect's charge goes from +1 to −1. (+1/−1) lies 1.16 eV above the valence-band top and 1.52 eV below the conduction-band bottom. It takes more than one electron at once, but there the charge 0 lies 0.00 eV higher, so near that a negative U isn't shown.", "Counting from the valence-band top, the study from r²SCAN+rVV10's energies, in the same gap, has (+1/0) unsettled at 0.51 eV; (0/−1) at 1.52 eV. That study's energy at a charge of 0 isn't plain r²SCAN's, whose self-interaction tends to spread a carrier. The trapped hole's energy is taken from its orbital, as calculated in the same structure without that carrier.", "At a charge of +1, it has 1 Cl at 1.42 Å, and one Cl atom has moved 1.0 Å towards it. At a charge of −1, it has 1 S at 1.34 Å.", "With self-interaction taken out, the study in r²SCAN traps a hole 1.52 eV from the valence-band top, at a charge of 0. Methods can differ by half an eV or more on such a carrier, even on one structure.", "HSE06 often makes so wide a gap too narrow, by a few tenths of an eV or, in the widest, by over 2 eV, so levels may lie further from one edge or both than is given, and one just inside the true gap may be missed."]}, "run_times": {"this_property": ["Our DFT code, r²SCAN single point, 2 runs (20 atoms): 14 s (24 k-points) and 35 s (72 k-points) on 4 vCPUs (AMD EPYC).", "Our DFT code, r²SCAN single point with band energies, 2 runs (20 atoms, 24 k-points): 12 s (bands at 24 k-points) and 25 s (bands at 35 k-points) on 16 vCPUs (AMD EPYC).", "Our DFT code, HSE06 single point (20 atoms, 32 k-points): 1.7 min on 32 vCPUs (Intel Xeon).", "Our DFT code, r²SCAN single point with band energies (20 atoms, 45 k-points, bands at 4 k-points): 16 s on 4 vCPUs (AMD EPYC).", "Our DFT code, r²SCAN DFPT Γ-point phonons, permittivity and Born charges with their ground state (20 atoms, 24 k-points, further k-points of its own for the field's response): 68 s on 16 vCPUs (AMD EPYC).", "pydefect, finite-size charge corrections, 39 runs: 2 to 4 s each on 4 vCPUs (AMD EPYC), summing to 1.7 min.", "Its runs, timed or not, include those on the perfect crystal, and the semilocal search for the defect's structures."]}}